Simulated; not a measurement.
{"formula": "Zr2Rh5ZnB2", "space_group": "P4/mbm", "property": "orbital make-up of the electronic states", "method": {"name": "r²SCAN, with Löwdin's projections of the states", "program": "our DFT code", "known_error": "In our tests on 61 crystals, our DFT code and VASP agreed within 0.05 eV on a centre and 1 point on a share nine times in ten, but another choice of orbitals often changes a share by 10 to 60% of itself, and typically moves a centre by 0.1 eV, or by 0.3 for an early metal's d and 0.7 for a metal's p."}, "notes": ["Our DFT code projects the states on free atoms' orbitals, made orthogonal by Löwdin's method, and our own script averages over energy, so counts and shares are approximate.", "A shell's centre is the mean energy of the middle 80% of its filled states, over all its element's atoms, and its marks are the means around their 10% and 90% points. Its count includes its share of the bonds, so a formally empty shell has one too.", "In our tests against measurement (in arXiv:1505.05245 and arXiv:2007.11150), r²SCAN put the d states of Zn and Cd 1.6 to 3.2 eV too high.", "Energies are from the Fermi level, and states are counted down to −12 eV, or −17 for Zr 4d, Zn 3d and B 2p. A shell may have gaps between its marks, so its centre is a mean and needn't be a level. Weight in a distant band can pull a mark far out, and the centre too.", "Densities of states are of both spins, and are converged to about 5%, except beside narrow peaks and in dips. Those at the Fermi level are averaged over about 0.1 eV, so beside a steep edge they take in its tail.", "The rest of the states lies in shells that aren't named, such as most elements' outer s, or in no orbital, as between the atoms. Most metals' empty p shells aren't projected on, so their neighbours' counts and shares take in part of that weight."], "structure": {"cell": {"a": 9.208, "c": 3.16}, "sites": [["Zr", "4g", 0.1758, 0.6758, 0], ["Rh", "2c", 0, 0.5, 0.5], ["Rh", "8j", 0.0708, 0.2174, 0.5], ["Zn", "2a", 0, 0, 0], ["B", "4g", 0.376, 0.876, 0]], "relaxed_in": "r²SCAN", "starting_structure": "a calculated one from the Alexandria database"}, "values": {"filled_shells": {"Zr 4d": {"electrons_per_atom": 2.9, "centre_eV": -3.37, "lower_mark_eV": -6.3, "upper_mark_eV": -0.8}, "Rh 4d": {"electrons_per_atom": 8.3, "centre_eV": -3.43, "lower_mark_eV": -5.9, "upper_mark_eV": -1.5}, "Zn 3d": {"electrons_per_atom": 10.0, "centre_eV": -7.21, "lower_mark_eV": -7.4, "upper_mark_eV": -6.5}, "B 2p": {"electrons_per_atom": 2.5, "centre_eV": -4.64, "lower_mark_eV": -6.6, "upper_mark_eV": -1.5}}, "states_at_the_fermi_level_per_eV_per_atom": 0.28, "mean_states_per_eV_per_atom_in_ranges_from_the_fermi_level": {"−1.5 to 0 eV": 0.4, "−0.3 to 0 eV": 0.22, "0 to 0.3 eV": 0.35, "0 to 1.5 eV": 0.7}, "shares_at_the_fermi_level_percent": {"Rh 4d": 43, "Zr 4d": 40, "B 2p": 8, "the rest": 8}, "states_at_the_fermi_level_per_eV_per_atom_of_its_element": {"Zr 4d": 0.57, "Rh 4d": 0.25, "Zn 3d": 0.008, "B 2p": 0.11}}, "ground_state": {"method": "r²SCAN", "program": "our DFT code", "energy_above_hull_meV_per_atom": 1, "magnetic_order": "none"}, "notes_on_the_results": {"notes": ["Within 1.5 eV of the Fermi level the density of states, per eV and atom and averaged over about 0.1 eV, is highest (1.30) at +1.30 eV. Within 1.5 eV of the Fermi level it is lowest (0.19) at −0.25 eV."]}, "run_times": {"this_property": ["Our DFT code, r²SCAN single point with density of states (20 atoms, 176 k-points, 1,029-point k-mesh for the density of states): 29 s on 16 vCPUs (AMD EPYC)."]}}